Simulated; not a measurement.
{"formula": "Cs4Rb2Zn2O5", "space_group": "C2/m", "property": "Bader charges", "method": {"name": "r²SCAN, with Bader's analysis of the density", "program": "our DFT code", "known_error": "In our tests on over 100 crystals, our DFT code's and VASP's mean charges of an element differed by 0.01 e in the median, and by about 0.3 e at most, in perchlorates, where our DFT code's match a calculation with all the electrons."}, "notes": ["A Bader charge is not an oxidation state: in a salt it's usually smaller, and in an alloy it also counts how the atoms share the space.", "Our own script averages the atoms' charges, and gives any maximum of the density on a bond between two like atoms of a non-metal or metalloid to those atoms.", "The remaining notes are on the crystal's structure and ground state.", "The gap of an oxide of Zn, Cd, In or tetravalent Sn in r²SCAN is often half the real one."], "values": {"mean_charges_e": {"Cs": 0.78, "Rb": 0.8, "Zn": 1.07, "O": -1.37}, "mean_basin_volumes_Å3": {"Cs": 35.2, "Rb": 25.5, "Zn": 15.6, "O": 18.4}}, "structure": {"cell": {"a": 7.207, "b": 12.314, "c": 7.107, "beta": 92.86}, "sites": [["Cs", "4g", 0, 0.2367, 0], ["Cs", "4i", 0.3389, 0, 0.6867], ["Rb", "4h", 0, 0.2228, 0.5], ["Zn", "4i", 0.1954, 0, 0.1952], ["O", "2a", 0, 0, 0], ["O", "8j", 0.2089, 0.3675, 0.7124]], "relaxed_in": "r²SCAN", "starting_structure": "a calculated one from the Open Quantum Materials Database"}, "ground_state": {"method": "r²SCAN", "program": "our DFT code", "energy_above_hull_meV_per_atom": 6, "magnetic_order": "none"}, "notes_on_the_results": {"notes": ["The remaining notes are on the crystal's structure and ground state.", "The crystal's relaxation began in space group Cm with 13 atoms in the primitive cell, and ended within 0.03 Å of the higher symmetry of space group C2/m."]}, "run_times": {"this_property": ["Our DFT code, r²SCAN single point with Bader charges (13 atoms, 120 k-points): 69 s on 4 vCPUs (Intel Xeon)."]}}